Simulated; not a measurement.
{"formula": "Fe2CoAl2B2", "space_group": "Cmmm", "property": "electric field gradients and quadrupole couplings", "method": {"name": "r²SCAN", "program": "dft", "known_error": "In our tests on 74 crystals, none a known magnet or with a U, 83 quadrupole couplings lay typically 10% from the measured ones, but small ones can be far off, and in four salts with nearly degenerate d orbitals Fe's Mössbauer splittings were mostly 1.6 to 3 times too large."}, "notes": ["The gradients are for atoms at rest. Vzz is the tensor's principal value of largest size. A coupling is the size of eQVzz/h, for the isotope's tabulated quadrupole moment Q (Stone, IAEA, INDC(NDS)-0833, 2021).", "The gradients are those of the magnetic state, whose order, uneven filling of the orbitals or slight distortion can give a site a gradient or an asymmetry that the structure's symmetry forbids. Where it makes a site's atoms differ, the largest is given. An NQR line leaves out the hyperfine field of that order, which would split it.", "The remaining notes are on the crystal's structure and ground state.", "r²SCAN puts the magnetic metals Cr, Fe and Co too low in energy beside many of their compounds, so one that has been made can seem unstable, most of all where that element is among its competing phases.", "r²SCAN can give a metal moments that are too large, or that the real one lacks, and can choose the wrong order."], "caution": "Some of these results are doubtful; see the notes after them.", "structure": {"cell": {"a": 2.911, "b": 16.719, "c": 2.829}, "sites": [["Fe", "4i", 0, 0.183, 0], ["Co", "2a", 0, 0, 0], ["Al", "4j", 0, 0.4173, 0.5], ["B", "4j", 0, 0.2795, 0.5]], "relaxed_in": "r²SCAN", "starting_structure": "a calculated one, made by putting other elements into a structure from the Materials Project or the Crystallography Open Database and relaxing it with the learned potential PET-OMat"}, "values": {"sites": {"Fe": {"Vzz_1e21_V_per_m2": 0.65, "asymmetry": 0.84}, "Co": {"Vzz_1e21_V_per_m2": 1.33, "asymmetry": 0.48, "isotope": "59Co", "quadrupole_coupling_size_MHz": 13.5, "highest_NQR_line_MHz": 2.82}, "Al": {"Vzz_1e21_V_per_m2": -0.27, "asymmetry": 0.18, "Vzz_axis": "along b (towards a neighbouring B)", "isotope": "27Al", "quadrupole_coupling_size_MHz": 0.951, "highest_NQR_line_MHz": 0.284}, "B": {"Vzz_1e21_V_per_m2": -0.37, "asymmetry": 0.49, "isotope": "11B", "quadrupole_coupling_size_MHz": 0.363, "highest_NQR_line_MHz": 0.189}}}, "ground_state": {"method": "r²SCAN", "program": "dft", "energy_above_hull_meV_per_atom": 6, "magnetic_order": "antiferromagnetic", "kind_of_order_is_decided_in_this_method": false}, "notes_on_the_results": {"notes": ["By Löwdin's projections, Al's p orbital along the axis of Vzz holds 0.75 electrons, and the two across it 0.80 each on average. These counts move charge from anions to cations, so they compare only between sites with like neighbours, and to about 0.03 electron. In our tests an imbalance of under 0.2 electron followed the gradient poorly.", "At Fe, Co and B, a coarser mesh of k-points may change the gradient by up to a quarter, or by 0.04 × 10²¹ V/m² where it is small.", "Where the asymmetry is near 1, Vzz's sign and axis say little.", "The remaining notes are on the crystal's structure and ground state.", "The magnetic order is undecided, since the lowest states are too close to rank with confidence."]}, "run_times": {"this_property": ["r²SCAN single point with electric field gradients, 2 runs (14 atoms, spin-polarised): 36 s (864 k-points) and 65 s (1,440 k-points) on 16 vCPUs (AMD EPYC).", "r²SCAN single point (14 atoms, 800 k-points, spin-polarised): 44 s on 16 vCPUs (AMD EPYC).", "Together these used 39 vCPU-minutes."]}}